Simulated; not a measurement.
{"formula": "MgAs2Se4", "space_group": "C2/m", "property": "Bader charges", "method": {"name": "r²SCAN, with Bader's analysis of the density", "program": "our DFT code", "known_error": "In our tests on over 100 crystals, our DFT code's and VASP's mean charges of an element differed by 0.01 e in the median, and by about 0.3 e at most, in perchlorates, where our DFT code's match a calculation with all the electrons."}, "notes": ["Sites are numbered by element in the order of the structure's list, and are given only where an element's atoms differ by 0.05 e or more.", "A Bader charge is not an oxidation state: in a salt it's usually smaller, and in an alloy it also counts how the atoms share the space.", "Our own script averages the atoms' charges, and gives any maximum of the density on a bond between two like atoms of a non-metal or metalloid to those atoms."], "structure": {"cell": {"a": 14.429, "b": 3.818, "c": 6.686, "beta": 116.04}, "sites": [["Mg", "2a", 0, 0, 0], ["As", "4i", 0.2552, 0, 0.2731], ["Se", "4i", 0.1313, 0, 0.4638], ["Se", "4i", 0.3745, 0, 0.0307]], "relaxed_in": "r²SCAN", "starting_structure": "a calculated one from the Alexandria database"}, "values": {"mean_charges_e": {"Mg": 1.66, "As": 0.68, "Se": -0.75}, "charges_of_unlike_sites_e": {"Se1": -0.57, "Se2": -0.94}, "mean_basin_volumes_Å3": {"Mg": 6.3, "As": 17.4, "Se": 31.1}}, "ground_state": {"method": "r²SCAN", "program": "our DFT code", "energy_above_hull_meV_per_atom": 109, "magnetic_order": "none"}, "notes_on_the_results": {"notes": ["The remaining notes are on the crystal's structure and ground state.", "At its size, the gap in r²SCAN is typically 20 to 40% too narrow, by our tests, and can be under half the real one."]}, "run_times": {"this_property": ["Our DFT code, r²SCAN single point with Bader charges (7 atoms, 240 k-points): 18 s on 4 vCPUs (AMD EPYC)."]}}